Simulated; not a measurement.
{"formula": "Ag2BeSnS4", "space_group": "I-4", "property": "large polarons", "method": {"name": "r²SCAN, by Fröhlich's model and Feynman's solution of it, from the band masses, the Born charges and the vibrations at Γ", "program": "dft", "known_error": "In our tests on six simple semiconductors and halides, the electrons' coupling lay within 20% of the value that follows from measurements in five (listed by Devreese, arXiv:cond-mat/0004497) and was half of it in CuCl (whose measured phonon we took from memory), and holes, edges of d or f bands and compounds of Pb, Bi or Po weren't tested."}, "notes": ["Spin–orbit coupling is left out. Where an edge is made of the levels of Sn, other than s levels, it can change that carrier's mass severalfold, and the other values change with the mass.", "Masses are in electron masses, at the polar phonons' energy from each band edge, and α is the Fröhlich coupling. The model leaves out short-range forces, which can trap a carrier whatever its α.", "Here k is in the reciprocal vectors of the cell that is given.", "The remaining notes are on the crystal's structure and ground state.", "r²SCAN puts Cu's and Ag's filled d levels too high, so such a compound's gap is typically 0.6 to 1.1 eV too narrow, and can close."], "caution": "Some of these results are doubtful; see the notes after them.", "structure": {"cell": {"a": 5.734, "c": 10.32}, "sites": [["Ag", "2a", 0, 0, 0], ["Ag", "2c", 0, 0.5, 0.25], ["Be", "2b", 0, 0, 0.5], ["Sn", "2d", 0, 0.5, 0.75], ["S", "8g", 0.2079, 0.2273, 0.6133]], "relaxed_in": "r²SCAN", "starting_structure": "a calculated one from the Alexandria database"}, "values": {"electron_frohlich_coupling": 0.426, "electron_polaron_binding_meV": 15, "electron_polaron_mass_m_e": 0.24, "hole_frohlich_coupling": 0.958, "hole_polaron_binding_meV": 35, "hole_polaron_mass_m_e": 1.2, "mean_longitudinal_polar_phonon_meV": 36}, "ground_state": {"method": "r²SCAN", "program": "dft", "energy_above_hull_meV_per_atom": 2, "magnetic_order": "none"}, "notes_on_the_results": {"notes": ["ε∞ is 6.66 and ε₀ is 9.53, and 1/ε∞ − 1/ε₀, as a mean over directions, is 0.0452. The longitudinal polar modes that screen most lie between 24 and 66 meV.", "Electrons, at Γ: the conductivity mass is 0.22, and α uses ⟨√m⟩² = 0.22. Summed over the polar modes, α is 0.43, and with a mean phonon of 36 meV the length √(ħ/2mω) is 22.0 Å. The polaron is bound by 15.5 meV, and its mass is 0.24.", "Holes, at Γ: the conductivity mass is 1.0, and α uses ⟨√m⟩² = 1.1. Summed over the polar modes, α is 0.96, and with a mean phonon of 36 meV the length √(ħ/2mω) is 9.7 Å. The polaron is bound by 35.2 meV, and its mass is 1.2. With the band's anisotropy, the coupling adds to the polaron's mass, to first order, as α = 1.25 would in a round band. By direction and band, the masses run from about 0.26 to 2.5 or more, so one mass stands for them only roughly. Another valley at a point near k = (0.56, 0, 0), 0.05 eV further from the gap, is left out.", "Each band within 0.12 eV of an edge is calculated out to 0.4 Å⁻¹ from it, and interpolated smoothly between the calculated directions. The conductivity mass is from the carriers' mean squared speed in those bands, by Boltzmann's weights. Their kT is set to two fifths of the phonons' energy, so that a parabolic band's current would be carried at that energy.", "For the coupling and the range of masses, a band is taken as a parabola in each direction, which understates α and the polaron's mass where it flattens further out. Where it doesn't reach the phonons' energy, the parabola is fitted where it comes nearest to that, and is rough. In the coupling, a split-off band counts by its Boltzmann factor at 300 K, or is left out if it's over 0.04 eV away and flat in some direction. A polaron's mass is the conductivity mass times the factor that Feynman's whole solution gives for the ellipsoid that best fits its band.", "With so narrow a calculated gap, ε∞ and a light band's mass can be far off, and the polarons' values with them."]}, "run_times": {"this_property": ["r²SCAN DFPT Γ-point phonons, permittivity and Born charges with their ground state (8 atoms, 128 k-points, 128-point k-mesh for the density and further k-points of its own for the field's response): 47 s on 16 vCPUs (AMD EPYC).", "r²SCAN single point with band energies, 5 runs (8 atoms, 4×4×4 k-mesh): from 9 s (bands at 10 k-points) to 27 s (bands at 169 k-points) on 4 vCPUs, summing to 73 s.", "Together these used 17 vCPU-minutes."]}}